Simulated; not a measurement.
{"formula": "Ca3Pd8Sb", "space_group": "R3m", "property": "optical response and colour of a metal", "method": {"name": "r²SCAN", "program": "dft", "known_error": "In our tests on 21 metals, its reflectance near 633 nm missed the measured one by 4 percentage points in the median, but by 19 to 28 in copper, TiN and AuAl₂, and in an earlier test by 38 in VN."}, "notes": ["The spectrum is that of independent particles, without local fields or spin–orbit coupling. The free electrons' damping isn't calculated, but taken as 0.1 eV. The transitions between bands are smeared by 0.1 eV, and their lifetimes, which would smooth peaks and dips, are left out.", "A reflectance is a flat surface's at normal incidence, and the colour is that of its mirror reflection in daylight. They and ε are means over polarisations. The film is free-standing and has that mean ε, and the sunlight is AM1.5G. The sphere is far smaller than the wavelength, and a value for a range is a mean over photon energy.", "The lowest plasmon is taken as the first energy at which ε₁ rises through zero with an ε₂ under 2, or under 5 if that zero is sharp. The strongest peak of energy loss can lie far higher. Over 8 eV ε₁ often grazes zero, so the plasmon can be many eV wide, and another zero could have counted. Its energy hasn't been tested against measurement."], "structure": {"cell": {"a": 5.431, "c": 26.477}, "sites": [["Ca", "3a", 0, 0, 0], ["Ca", "3a", 0, 0, 0.1307], ["Ca", "3a", 0, 0, 0.5176], ["Pd", "3a", 0, 0, 0.3159], ["Pd", "3a", 0, 0, 0.8172], ["Pd", "9b", 0.1651, 0.8349, 0.4018], ["Pd", "9b", 0.1665, 0.8335, 0.8997], ["Sb", "3a", 0, 0, 0.6493]], "relaxed_in": "r²SCAN", "starting_structure": "a calculated one from the Alexandria database"}, "values": {"unscreened_plasma_energy_of_free_electrons_eV": 2.89, "least_unscreened_plasma_energy_over_polarisations_eV": 2.47, "polarisation_of_plasmon_and_onset": "across c", "lowest_plasmon_eV": 9.1, "interband_onset_eV": null, "reflectance_percent": {"450 nm": 49, "550 nm": 51, "633 nm": 58, "650 nm": 59}, "permittivity_at_633_nm": {"ε1": -4.7, "ε2": 18}, "interband_ε2": {"0.5 eV": 67, "0.75 eV": 45, "1 eV": 31, "1.25 eV": 25, "1.5 eV": 26, "2 eV": 17, "3 eV": 12, "5 eV": 5.9}, "plasmonic_quality_−ε1/ε2_at_633_nm": 0.26, "colour_CIELAB": {"L*": 78, "a*": 3, "b*": 3, "C*": 4}, "sunlight_absorbed_by_an_opaque_piece_percent": 42, "daylight_through_a_10_nm_film_percent": 28, "width_of_hyperbolic_range_eV": 0.0, "absorption_of_a_small_sphere_in_water_um2_per_um3": {"400 to 700 nm": 18, "700 to 1350 nm": 5.5}, "mean_interband_ε2_from_800_to_2500_nm": 36}, "ground_state": {"method": "r²SCAN", "program": "dft", "energy_above_hull_meV_per_atom": 92, "magnetic_order": "none"}, "notes_on_the_results": {"notes": ["The free electrons' plasma energy is 2.89 eV (3.1 across c and 2.5 along c). The plasmon is given for light polarised across c, where the crystal conducts best. That polarisation's ε₁ first rises through zero at 1.38 eV, but with an ε₂ of 26 that is too damped to count as a plasmon. The lowest zero that is sharp, or has little loss, is the plasmon at 9.10 eV.", "For light polarised across c, the ε₂ of the transitions between bands is already over 1 at 0.3 eV, the lowest energy that is looked at, so no onset is given. A clear window, in which it stays under 1 just above the plasmon, is looked for only where the plasmon lies under 5 eV.", "The absorption of a small sphere of it in water has no strong, clear peak between 0.5 and 5 eV, but rises to 84 μm² per μm³ by 5 eV. The sphere's plasmon needs ε₁ near −3.5 and a small ε₂.", "From 1.41 eV to 1.59 eV, ε₁ is negative for one polarisation and positive for another. But to count as hyperbolic it has to be larger in size than ε₂ in both, and no such range is 0.05 eV wide. Within that stretch it comes nearest at 1.51 eV, where ε is −2.4 + 27i across c and 2.3 + 26i along c."]}, "run_times": {"this_property": ["r²SCAN single point with independent-particle optics (12 atoms, 256 k-points, 217 bands, k·p interpolation between the k-points): 4.7 min on 4 vCPUs (Intel Xeon)."]}}